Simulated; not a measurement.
{"formula": "TlTaSBr4", "space_group": "C2", "property": "band gap", "method": {"name": "HSE06, without phonons or spin–orbit coupling, but for the values that name the coupling", "program": "dft", "known_error": "We have no test on such crystals, and in our tests on other compounds of early transition metals HSE06 was usually wider than the measured gap, mostly an edge of absorption, by 0.4 to 1.0 eV."}, "notes": ["HSE06's band edges were sought on its k-mesh, at points where the ground state's bands lie at or near their edges, and where its own levels pointed to a narrower gap. So a place that symmetry doesn't fix is usually taken from those bands, and is only rough.", "The change that spin–orbit coupling makes to the gap is from HSE06 made self-consistent with it.", "In our tests on five halides of Tl or Pb, HSE06's gap with the coupling was 0.4 to 1.0 eV narrower than the measured one.", "Coordinates of k are in the reciprocal axes of the conventional cell."], "caution": "The crystal's structure or ground state is in some doubt; see the notes after the results.", "values": {"band_gap_eV": 2.83, "gap_type": "indirect", "valence_top_at": "near k = (0, 0.51, 0.5)", "conduction_bottom_at": "zone-boundary point k = (0.5, 0.5, 0)", "least_direct_gap_eV": 2.95, "least_direct_gap_at": "near k = (1, 0.4, 0)", "band_gap_with_spin_orbit_eV": 2.79, "least_direct_gap_with_spin_orbit_eV": 2.88}, "structure": {"cell": {"a": 12.101, "b": 4.971, "c": 7.24, "beta": 109.22}, "sites": [["Tl", "2a", 0, 0, 0], ["Ta", "2b", 0, 0.5608, 0.5], ["S", "2b", 0, -0.0022, 0.5], ["Br", "4c", 0.1477, 0.4814, 0.3267], ["Br", "4c", 0.1596, 0.4782, 0.8247]], "relaxed_in": "r²SCAN+rVV10", "starting_structure": "a calculated one, made by putting other elements into a structure from the Materials Project or the Crystallography Open Database and relaxing it with the learned potential PET-OMat"}, "ground_state": {"method": "r²SCAN+rVV10", "program": "dft", "energy_above_hull_meV_per_atom": 24, "band_gap_eV": 2.16, "band_gap_with_spin_orbit_eV": 2.12, "magnetic_order": "none"}, "notes_on_the_results": {"notes": ["The remaining notes are on the crystal's structure and ground state.", "The crystal's strongest bonds, judged by their lengths, formed layers before its relaxation, and now form a three-dimensional network."]}, "run_times": {"this_property": ["HSE06 single point with band energies, 2 runs (7 atoms): 20 s (30 k-points, bands at 3 k-points) and 25 s (50 k-points, bands at 7 k-points) on 16 vCPUs (Intel Xeon).", "HSE06+SOC single point with band energies (7 atoms, 30 k-points, bands at 3 k-points): 3.0 min on 16 vCPUs (Intel Xeon).", "Together these used 61 vCPU-minutes."]}}